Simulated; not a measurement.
{"formula": "TlNpGeO5", "space_group": "C2/c", "property": "effective masses", "method": {"name": "r²SCAN without spin–orbit coupling or phonons, as the bare bands' conductivity masses, averaged over each edge's carriers at 300 K", "program": "The DFT code and BoltzTraP2 26.3.1"}, "notes": ["A carrier's mass is the harmonic mean over directions.", "The distance to the next band is the least at one k-point, among the states within 0.1 eV of the edge.", "The masses are averaged over magnetic domains.", "The moments are held in their order, which a real crystal may have lost at 300 K. Another order, even of nearly the same energy, can halve or double a heavy mass.", "Values are capped at 50 mₑ. A heavier mass is only rough, and the interpolation's noise can make it far too light.", "In reality an actinide's 5f bands are much changed by spin–orbit coupling and by correlation, which are left out, so the figures for any edge that is made of them are only a rough guide.", "The remaining notes are on the crystal's structure and ground state.", "A partly filled 5f shell has several states in r²SCAN, and a calculation can end in one that is up to 0.1 eV per atom above the lowest, with another gap and another ranking of the magnetic orders.", "The ground state's moments on neptunium are the spins alone, without the orbital moments that spin–orbit coupling brings. The real moments on neptunium, and their order, may be quite different, or they may vanish.", "r²SCAN puts the filled 5f levels of neptunium too high and the empty ones too low, so the real gap may be much wider than r²SCAN's, as it was by 1.5 to 2 eV in our tests of three dioxides.", "The ground state's band edges weren't searched for again with spin–orbit coupling, so its gap with that may be too wide. The ground state's two gaps alone don't show whether spin–orbit coupling has inverted the bands.", "With spin–orbit coupling a gap in r²SCAN is usually too narrow, unless the bands are inverted, so it needn't be nearer the real one than the gap without.", "r²SCAN can choose the wrong magnetic order, or give one to a crystal that really has none."], "caution": "Some of these results are doubtful; see the notes after them.", "values": {"electron_mass_mₑ": 8.1, "electron_masses_by_direction_mₑ": {"at 4° from c": 5.1, "at 4° from the normal to the bc plane": 7.7, "along b": 23}, "electron_density_of_states_mass_mₑ": 8.0, "effective_density_of_conduction_states_at_300_K_per_cm3": 5.6e+20, "distance_to_the_next_conduction_band_of_its_spin_eV": 0.0, "hole_mass_mₑ": 26, "hole_masses_by_direction_mₑ": {"at 18° from the normal to the bc plane": 16, "along b": 30, "at 18° from c": "over 50"}, "hole_density_of_states_mass_mₑ": 13, "effective_density_of_valence_states_at_300_K_per_cm3": 1.2e+21, "distance_to_the_next_valence_band_of_its_spin_eV": 0.0}, "structure": {"cell": {"a": 7.375, "b": 9.851, "c": 7.943, "beta": 115.68}, "sites": [["Tl", "4e", 0, 0.333, 0.25], ["Np", "4a", 0, 0, 0], ["Ge", "4e", 0, 0.6899, 0.25], ["O", "4e", 0, 0.0608, 0.25], ["O", "8f", 0.0832, 0.206, 0.6162], ["O", "8f", 0.1976, 0.4182, 0.895]], "relaxed_in": "r²SCAN", "starting_structure": "a calculated one from the Alexandria database"}, "ground_state": {"method": "r²SCAN", "program": "dft", "energy_above_hull_meV_per_atom": 62, "magnetic_order": "antiferromagnetic"}, "notes_on_the_results": {"notes": ["Holes: 16.1 mₑ at 18° from the normal to the bc plane, 30.3 along b and 50 at 18° from c, with a harmonic mean of 26.0. Their density-of-states mass, with all bands and valleys, is 13.0 mₑ. At the edge's own wavevector, the next band of its spin lies 0.11 eV lower. Among the states within 0.1 eV of the edge, that vertical distance falls to zero.", "HSE06 puts a band edge in another valley, so the masses may differ from these.", "The gap of these bands, 1.12 eV, is well under HSE06's, 2.56, so their edges may be other states than the real ones, or have other shapes.", "The magnetic cell is twice as large as the crystal's primitive cell. That folds the bands, so the next band can be the same one, brought from another wavevector."], "on_the_method": {"known_error": "We have no test on magnets or on bands as narrow as its electrons' and holes', whose masses depend strongly on the functional, and whose real carriers often hop as small polarons."}}, "run_times": {"this_property": ["r²SCAN single point with band energies, 5 runs (32 atoms, 90 k-points, spin-polarised): from 4.3 min (bands at 14 k-points) to 14 min (bands at 320 k-points) on 16 vCPUs (Intel Xeon), summing to 46 min.", "BoltzTraP2, band interpolation and Boltzmann transport (32 atoms, 20 bands, 331 irreducible k-points): 10 s on 4 vCPUs (AMD EPYC).", "Together these used 12 vCPU-hours."]}}